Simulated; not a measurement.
{"material": "amorphous Mg₂Y₂O₅ on InGaAs₂", "family": "amorphous insulators on silicon, germanium and other cubic channels", "design": {"channel": "InGaAs2", "host": "Y", "guest": "Mg", "share": 0.5, "nitrogen": 0}, "what": "one periodic stack of amorphous Mg₂Y₂O₅ and InGaAs₂(001), with two interfaces", "formula": "Ga24In24Mg34Y34As40O97", "method": "A stack is periodic, with two abrupt interfaces on InGaAs₂(001), and has no native oxide, interlayer, hydrogen or fixed charge. Both of the channel's faces end in Ga and In. The insulator has just enough extra anions to take the electrons of the faces' cut bonds. The channel is an unstrained, ordered cell of eight atoms, and not a random alloy. The insulator was melted and quenched between the faces by the learned potential PET-MAD, with every mass set to 25 u, under restraints that keep the channel whole, its back bonds free of anions, the anions apart and the film unpolarised. Then r²SCAN relaxed it for up to about eight steps at one k-point, with the channel's inner planes held, and lined up the two sides by the potentials at their atoms. The insulator's edges are medians over 6 cells of the glass alone, which PET-MAD quenched and r²SCAN relaxed. They are from PBE0 with 1/ε∞ of exact exchange, in one snapshot of PET-MAD's zero-point and 300 K vibrations. The channel's edges are HSE06's at r²SCAN's lattice, with the valence edge raised as spin–orbit coupling raises r²SCAN's. The code is our DFT code, but for the channel's lattice and spin–orbit shift and the glass's ε∞, which are VASP's.", "check_against_measurements": {"summary": "This method failed its check, against internal photoemission from one group on 12 channels and photoemission from seven groups on silicon. Between channels, a change in the insulator's conduction edge over the channel's valence edge was 0.68 eV off (root mean square), where 0.5 was allowed and predicting no change gives 0.70. A change of insulator was 0.69 eV off for electrons, against 0.64, and 0.87 for holes, against 0.92. Without silica, both were about twice as far off as predicting no change. Against internal photoemission, the conduction edges of insulators other than silica lay 0.5 eV too low on silicon, on average, and 0.5 eV too high on germanium. Barriers for holes were 0.7 eV too high on average, and Al₂O₃'s and HfO₂'s on silicon 0.9 to 2.3 eV too high. Nine of the alloy channels weren't compared, SiGe among them. The channel's gap, which the barrier for electrons subtracts, is unchecked, as are the density, the permittivity and the bonds.", "properties": {}}, "caveats": ["The potential feels no long-range field, and it sets where the ions near the interface end up, and so the interface's dipole. Melting eight pairs again in r²SCAN moved their mean barriers by up to 0.7 eV, and the standard errors leave that out.", "A stack has a gap if r²SCAN gives it over 0.3 eV at its one k-point. The others are averaged in, and the mean is unsound if they are the majority.", "By our own rule, a cell is partly crystallised if its cations' strongest Bragg peak is over half a perfect crystal's. Glassy ones have 0.15 to 0.4 of it, and some lie between.", "The hybrid's gaps of these glasses can miss those of real films by about 2 eV either way. Silica's is 9.9 eV against a measured 8.9 (Afanas'ev and Stesmans, 2000)."], "this_stack": {"electron_barrier_ev": 2.662, "hole_barrier_ev": 2.489, "r2scan_gap_at_one_k_point_ev": 1.474}, "mean_of_all_stacks": {"electron_barrier_ev": 2.428, "hole_barrier_ev": 2.721, "percent_with_a_gap": 100.0}, "partly_crystallised": false, "strongest_bragg_peak_of_the_cations": 0.184, "mean_atom_of_the_channel_faces": {"bonds_to_insulator_anions": 2.0, "bonds_to_insulator_cations": 0.188, "bonds_along_the_face": 0.0, "share_with_under_four_bonds": 0.125}, "largest_force_left_ev_angstrom": 0.275, "quench_ps": 13.8, "structure_from_learned_potential": {"lattice_angstrom": [[11.782, 0.0, 0.0], [0.0, 11.782, 0.0], [0.0, 0.0, 33.379]], "sites_fractional": [["Ga", 0.9868, 0.9912, 0.4396], ["In", 0.2767, 0.2731, 0.4435], ["Ga", 0.9564, 0.4329, 0.4416], ["In", 0.2797, 0.7897, 0.4455], ["Ga", 0.5166, 0.9815, 0.4426], ["In", 0.7771, 0.2936, 0.4376], ["Ga", 0.4938, 0.4886, 0.4375], ["In", 0.7866, 0.7586, 0.4304], ["As", 0.1196, 0.3686, 0.3984], ["As", 0.3974, 0.1242, 0.4022], ["As", 0.1201, 0.8769, 0.3981], ["As", 0.3834, 0.6351, 0.3996], ["As", 0.6144, 0.3756, 0.3938], ["As", 0.8882, 0.1344, 0.3972], ["As", 0.6227, 0.8683, 0.3937], ["As", 0.9066, 0.6103, 0.3964], ["Ga", 0.0044, 0.2506, 0.3528], ["In", 0.2543, 0.0059, 0.3551], ["Ga", 0.0078, 0.7509, 0.3532], ["In", 0.2496, 0.5046, 0.3554], ["Ga", 0.5002, 0.2476, 0.3529], ["In", 0.7545, 0.0063, 0.3538], ["Ga", 0.4985, 0.7494, 0.3526], ["In", 0.7532, 0.505, 0.3528], ["As", 0.1151, 0.125, 0.3088], ["As", 0.385, 0.375, 0.3088], ["As", 0.1151, 0.625, 0.3088], ["As", 0.385, 0.875, 0.3088], ["As", 0.6151, 0.125, 0.3088], ["As", 0.885, 0.375, 0.3088], ["As", 0.6151, 0.625, 0.3088], ["As", 0.885, 0.875, 0.3088], ["Ga", 0.0, 0.0, 0.2647], ["In", 0.25, 0.25, 0.2647], ["Ga", 0.0, 0.5, 0.2647], ["In", 0.25, 0.75, 0.2647], ["Ga", 0.5, 0.0, 0.2647], ["In", 0.75, 0.25, 0.2647], ["Ga", 0.5, 0.5, 0.2647], ["In", 0.75, 0.75, 0.2647], ["As", 0.1151, 0.375, 0.2206], ["As", 0.385, 0.125, 0.2206], ["As", 0.1151, 0.875, 0.2206], ["As", 0.385, 0.625, 0.2206], ["As", 0.6151, 0.375, 0.2206], ["As", 0.885, 0.125, 0.2206], ["As", 0.6151, 0.875, 0.2206], ["As", 0.885, 0.625, 0.2206], ["Ga", 0.0, 0.25, 0.1765], ["In", 0.25, 0.0, 0.1765], ["Ga", 0.0, 0.75, 0.1765], ["In", 0.25, 0.5, 0.1765], ["Ga", 0.5, 0.25, 0.1765], ["In", 0.75, 0.0, 0.1765], ["Ga", 0.5, 0.75, 0.1765], ["In", 0.75, 0.5, 0.1765], ["As", 0.1151, 0.125, 0.1324], ["As", 0.385, 0.375, 0.1324], ["As", 0.1151, 0.625, 0.1324], ["As", 0.385, 0.875, 0.1324], ["As", 0.6151, 0.125, 0.1324], ["As", 0.885, 0.375, 0.1324], ["As", 0.6151, 0.625, 0.1324], ["As", 0.885, 0.875, 0.1324], ["Ga", 0.9956, 0.004, 0.0884], ["In", 0.245, 0.2541, 0.0869], ["Ga", 0.002, 0.5037, 0.0869], ["In", 0.2488, 0.7479, 0.0869], ["Ga", 0.4939, 0.0029, 0.0887], ["In", 0.746, 0.2537, 0.0877], ["Ga", 0.4982, 0.506, 0.0875], ["In", 0.7455, 0.7531, 0.0872], ["As", 0.1211, 0.3871, 0.0415], ["As", 0.3756, 0.1246, 0.0412], ["As", 0.1178, 0.8865, 0.0436], ["As", 0.3772, 0.6179, 0.0407], ["As", 0.6088, 0.3811, 0.0419], ["As", 0.8783, 0.1265, 0.0419], ["As", 0.6074, 0.8822, 0.0448], ["As", 0.8813, 0.6283, 0.0389], ["Ga", 0.0075, 0.2505, 0.002], ["In", 0.2623, 0.9889, 0.9916], ["Ga", 0.9616, 0.8036, 0.0065], ["In", 0.2523, 0.5005, 0.986], ["Ga", 0.4751, 0.2675, 0.9983], ["In", 0.6993, 0.0463, 0.0016], ["Ga", 0.483, 0.7594, 0.0019], ["In", 0.7821, 0.4569, 0.9988], ["O", 0.3501, 0.521, 0.5992], ["Y", 0.5828, 0.1904, 0.525], ["O", 0.7954, 0.5027, 0.5503], ["O", 0.2328, 0.5289, 0.5275], ["Mg", 0.7249, 0.2405, 0.659], ["Mg", 0.9571, 0.7335, 0.8833], ["O", 0.692, 0.2621, 0.8836], ["O", 0.8093, 0.5346, 0.6783], ["Mg", 0.3594, 0.3836, 0.8696], ["O", 0.6012, 0.0239, 0.4874], ["O", 0.9262, 0.4419, 0.6162], ["O", 0.9036, 0.8909, 0.9681], ["O", 0.2273, 0.7711, 0.6491], ["O", 0.879, 0.7139, 0.8307], ["Y", 0.7541, 0.9131, 0.5087], ["O", 0.489, 0.7845, 0.7275], ["O", 0.4388, 0.2892, 0.8309], ["Y", 0.1244, 0.7976, 0.7057], ["O", 0.6509, 0.9631, 0.9493], ["O", 0.4068, 0.982, 0.6554], ["O", 0.7007, 0.7681, 0.8962], ["O", 0.0463, 0.0336, 0.4871], ["Y", 0.2984, 0.2085, 0.558], ["Mg", 0.2784, 0.7965, 0.9353], ["Mg", 0.2804, 0.6138, 0.6441], ["Y", 0.5316, 0.8548, 0.916], ["Y", 0.4694, 0.5914, 0.7209], ["O", 0.9264, 0.2189, 0.5536], ["Mg", 0.2311, 0.4996, 0.7103], ["O", 0.1733, 0.4729, 0.657], ["O", 0.3193, 0.7367, 0.8072], ["Mg", 0.1887, 0.4797, 0.593], ["O", 0.9703, 0.5798, 0.8983], ["Y", 0.0793, 0.2726, 0.8432], ["Y", 0.0126, 0.0317, 0.9278], ["O", 0.5633, 0.5169, 0.869], ["Y", 0.792, 0.7183, 0.6765], ["O", 0.6612, 0.1521, 0.5801], ["O", 0.0946, 0.6175, 0.5883], ["O", 0.931, 0.3403, 0.8807], ["O", 0.8611, 0.1508, 0.6377], ["O", 0.9903, 0.6858, 0.6791], ["O", 0.7954, 0.8852, 0.6491], ["Mg", 0.9783, 0.5046, 0.6704], ["Y", 0.4622, 0.8805, 0.5348], ["Mg", 0.8207, 0.1032, 0.5814], ["O", 0.1992, 0.2523, 0.4991], ["O", 0.2064, 0.805, 0.5], ["O", 0.5152, 0.2337, 0.7359], ["O", 0.6332, 0.8239, 0.5515], ["O", 0.3953, 0.8647, 0.9713], ["O", 0.1861, 0.9415, 0.9379], ["O", 0.098, 0.1744, 0.9647], ["Mg", 0.3457, 0.7936, 0.7561], ["O", 0.4181, 0.5343, 0.7843], ["Y", 0.6225, 0.3512, 0.8336], ["Mg", 0.2138, 0.2805, 0.9418], ["O", 0.0247, 0.8481, 0.7639], ["O", 0.6232, 0.1063, 0.6712], ["O", 0.8581, 0.9112, 0.4511], ["Y", 0.3599, 0.3074, 0.7669], ["Mg", 0.7892, 0.9136, 0.921], ["O", 0.2095, 0.9724, 0.8275], ["Y", 0.7268, 0.5061, 0.6172], ["O", 0.4298, 0.6602, 0.6602], ["O", 0.4045, 0.0491, 0.7863], ["O", 0.6251, 0.0011, 0.749], ["O", 0.678, 0.1737, 0.8076], ["Y", 0.256, 0.2794, 0.6689], ["Mg", 0.6651, 0.1703, 0.7493], ["O", 0.296, 0.1715, 0.7203], ["O", 0.6143, 0.4913, 0.7239], ["Mg", 0.0634, 0.1611, 0.5234], ["O", 0.7502, 0.7345, 0.4888], ["O", 0.6996, 0.991, 0.8678], ["O", 0.276, 0.9106, 0.725], ["O", 0.4755, 0.0368, 0.8785], ["Mg", 0.8158, 0.2885, 0.9217], ["Mg", 0.1378, 0.4024, 0.5161], ["O", 0.4134, 0.8896, 0.4677], ["O", 0.9715, 0.2644, 0.7884], ["O", 0.2313, 0.6459, 0.9495], ["Y", 0.4151, 0.4965, 0.5269], ["O", 0.3119, 0.5362, 0.858], ["Y", 0.0143, 0.7739, 0.6183], ["Mg", 0.3888, 0.8185, 0.6727], ["Mg", 0.7558, 0.8336, 0.8423], ["Y", 0.5109, 0.1009, 0.6179], ["Y", 0.8284, 0.1242, 0.8483], ["O", 0.9273, 0.8928, 0.8882], ["O", 0.6126, 0.3565, 0.6425], ["Y", 0.4624, 0.0566, 0.7171], ["O", 0.1478, 0.332, 0.573], ["O", 0.6009, 0.8164, 0.813], ["O", 0.1133, 0.1775, 0.6502], ["Mg", 0.6299, 0.8317, 0.7544], ["O", 0.1725, 0.072, 0.5598], ["O", 0.3588, 0.3399, 0.9689], ["O", 0.3457, 0.8524, 0.5819], ["Mg", 0.1281, 0.9364, 0.525], ["Mg", 0.7477, 0.822, 0.5966], ["Y", 0.0252, 0.9164, 0.8322], ["O", 0.253, 0.6554, 0.7303], ["O", 0.6558, 0.6799, 0.6279], ["Mg", 0.4791, 0.3869, 0.604], ["Y", 0.1609, 0.5786, 0.8942], ["O", 0.5613, 0.5411, 0.4828], ["Y", 0.3285, 0.1222, 0.8492], ["O", 0.7696, 0.4677, 0.9368], ["Mg", 0.8478, 0.3567, 0.5266], ["O", 0.4418, 0.6829, 0.5408], ["O", 0.9455, 0.5493, 0.7695], ["Y", 0.2318, 0.5696, 0.7968], ["O", 0.3799, 0.2404, 0.6221], ["Mg", 0.7674, 0.0236, 0.6761], ["O", 0.5516, 0.6976, 0.9568], ["Mg", 0.8787, 0.9364, 0.7526], ["Y", 0.4644, 0.6488, 0.8363], ["Y", 0.6177, 0.1178, 0.9124], ["Y", 0.2247, 0.9518, 0.6153], ["O", 0.2031, 0.4198, 0.7579], ["O", 0.9052, 0.3384, 0.9727], ["O", 0.2508, 0.2602, 0.8852], ["O", 0.3801, 0.4157, 0.702], ["Y", 0.6558, 0.6279, 0.5292], ["O", 0.8336, 0.9489, 0.563], ["Y", 0.2233, 0.0496, 0.7654], ["Mg", 0.915, 0.2259, 0.7329], ["O", 0.0925, 0.4676, 0.8308], ["Mg", 0.0396, 0.4058, 0.7638], ["O", 0.8978, 0.0623, 0.7151], ["O", 0.3839, 0.7803, 0.8864], ["O", 0.7554, 0.4438, 0.8051], ["Mg", 0.5467, 0.3584, 0.6982], ["O", 0.1168, 0.8506, 0.5736], ["O", 0.7575, 0.2726, 0.7176], ["O", 0.4406, 0.0747, 0.5553], ["Mg", 0.9946, 0.0672, 0.6661], ["O", 0.8569, 0.9716, 0.8088], ["O", 0.8324, 0.1119, 0.9214], ["O", 0.7888, 0.7893, 0.74], ["O", 0.1401, 0.4307, 0.938], ["O", 0.8608, 0.6936, 0.5985], ["Mg", 0.9379, 0.564, 0.5741], ["O", 0.7293, 0.2742, 0.4961], ["O", 0.5917, 0.1833, 0.974], ["O", 0.9847, 0.4196, 0.4956], ["Mg", 0.9137, 0.7117, 0.7728], ["Mg", 0.4955, 0.6428, 0.6055], ["O", 0.5693, 0.5119, 0.5768], ["O", 0.3818, 0.404, 0.4623], ["Y", 0.575, 0.0098, 0.816], ["Y", 0.2394, 0.7089, 0.5541], ["O", 0.9742, 0.374, 0.7106], ["O", 0.0198, 0.0957, 0.8629], ["Mg", 0.9706, 0.4395, 0.9287], ["O", 0.2243, 0.2068, 0.8019], ["Y", 0.6563, 0.5978, 0.9169], ["Y", 0.7907, 0.4521, 0.7377], ["O", 0.1204, 0.7532, 0.8647], ["Y", 0.9067, 0.5107, 0.8359], ["Mg", 0.2638, 0.8284, 0.8495], ["O", 0.0704, 0.926, 0.6582], ["Y", 0.9998, 0.2775, 0.6107], ["O", 0.4527, 0.3171, 0.5462]]}, "structure_after_r2scan": {"lattice_angstrom": [[11.782, 0.0, 0.0], [0.0, 11.782, 0.0], [0.0, 0.0, 33.379]], "sites_fractional": [["Ga", 0.991, 0.9762, 0.442], ["In", 0.2748, 0.2649, 0.4454], ["Ga", 0.9954, 0.4676, 0.4404], ["In", 0.3021, 0.7922, 0.4499], ["Ga", 0.5281, 0.9862, 0.4386], ["In", 0.7297, 0.2063, 0.443], ["Ga", 0.5013, 0.4727, 0.4373], ["In", 0.7808, 0.757, 0.4351], ["As", 0.1257, 0.3647, 0.3973], ["As", 0.3939, 0.1204, 0.4012], ["As", 0.1265, 0.8641, 0.4015], ["As", 0.3928, 0.6307, 0.4018], ["As", 0.6217, 0.3543, 0.3958], ["As", 0.8942, 0.1244, 0.3994], ["As", 0.6286, 0.8633, 0.3921], ["As", 0.9001, 0.611, 0.3978], ["Ga", 0.0002, 0.2509, 0.3527], ["In", 0.2499, 0.9998, 0.3555], ["Ga", 0.0105, 0.7504, 0.3537], ["In", 0.2548, 0.5088, 0.3556], ["Ga", 0.4962, 0.2447, 0.3524], ["In", 0.756, 0.005, 0.3528], ["Ga", 0.4982, 0.747, 0.3525], ["In", 0.7488, 0.4954, 0.3538], ["As", 0.1151, 0.125, 0.3088], ["As", 0.385, 0.375, 0.3088], ["As", 0.1151, 0.625, 0.3088], ["As", 0.385, 0.875, 0.3088], ["As", 0.6151, 0.125, 0.3088], ["As", 0.885, 0.375, 0.3088], ["As", 0.6151, 0.625, 0.3088], ["As", 0.885, 0.875, 0.3088], ["Ga", 0.0, 0.0, 0.2647], ["In", 0.25, 0.25, 0.2647], ["Ga", 0.0, 0.5, 0.2647], ["In", 0.25, 0.75, 0.2647], ["Ga", 0.5, 0.0, 0.2647], ["In", 0.75, 0.25, 0.2647], ["Ga", 0.5, 0.5, 0.2647], ["In", 0.75, 0.75, 0.2647], ["As", 0.1151, 0.375, 0.2206], ["As", 0.385, 0.125, 0.2206], ["As", 0.1151, 0.875, 0.2206], ["As", 0.385, 0.625, 0.2206], ["As", 0.6151, 0.375, 0.2206], ["As", 0.885, 0.125, 0.2206], ["As", 0.6151, 0.875, 0.2206], ["As", 0.885, 0.625, 0.2206], ["Ga", 0.0, 0.25, 0.1765], ["In", 0.25, 0.0, 0.1765], ["Ga", 0.0, 0.75, 0.1765], ["In", 0.25, 0.5, 0.1765], ["Ga", 0.5, 0.25, 0.1765], ["In", 0.75, 0.0, 0.1765], ["Ga", 0.5, 0.75, 0.1765], ["In", 0.75, 0.5, 0.1765], ["As", 0.1151, 0.125, 0.1324], ["As", 0.385, 0.375, 0.1324], ["As", 0.1151, 0.625, 0.1324], ["As", 0.385, 0.875, 0.1324], ["As", 0.6151, 0.125, 0.1324], ["As", 0.885, 0.375, 0.1324], ["As", 0.6151, 0.625, 0.1324], ["As", 0.885, 0.875, 0.1324], ["Ga", 0.997, 0.0044, 0.0895], ["In", 0.2457, 0.254, 0.0867], ["Ga", 0.9989, 0.5051, 0.088], ["In", 0.248, 0.7491, 0.0877], ["Ga", 0.4983, 0.0028, 0.087], ["In", 0.7433, 0.2539, 0.0877], ["Ga", 0.4966, 0.5065, 0.0877], ["In", 0.7424, 0.7547, 0.0869], ["As", 0.1185, 0.3913, 0.0439], ["As", 0.379, 0.1287, 0.0409], ["As", 0.1177, 0.8872, 0.0449], ["As", 0.3744, 0.6199, 0.0427], ["As", 0.6037, 0.3787, 0.0425], ["As", 0.8849, 0.1293, 0.0454], ["As", 0.6162, 0.8879, 0.0426], ["As", 0.8793, 0.6249, 0.0403], ["Ga", 0.0062, 0.2561, 0.0043], ["In", 0.2615, 0.9928, 0.9941], ["Ga", 0.9615, 0.7978, 0.0099], ["In", 0.2396, 0.5092, 0.9887], ["Ga", 0.4653, 0.2779, 0.9955], ["In", 0.7578, 0.0154, 0.9947], ["Ga", 0.4796, 0.7645, 0.0052], ["In", 0.7757, 0.4552, 0.0005], ["O", 0.2909, 0.562, 0.593], ["Y", 0.5701, 0.1809, 0.526], ["O", 0.7753, 0.4885, 0.5542], ["O", 0.2266, 0.537, 0.5091], ["Mg", 0.7329, 0.242, 0.6606], ["Mg", 0.9544, 0.734, 0.8833], ["O", 0.701, 0.247, 0.8807], ["O", 0.805, 0.537, 0.6809], ["Mg", 0.372, 0.3972, 0.8706], ["O", 0.6287, 0.0561, 0.475], ["O", 0.9514, 0.4401, 0.6175], ["O", 0.8877, 0.891, 0.976], ["O", 0.2498, 0.7783, 0.6611], ["O", 0.8636, 0.7198, 0.8337], ["Y", 0.7545, 0.9076, 0.5145], ["O", 0.4817, 0.7742, 0.7246], ["O", 0.4299, 0.2868, 0.8309], ["Y", 0.1161, 0.7991, 0.7052], ["O", 0.6484, 0.9512, 0.9494], ["O", 0.4161, 0.9713, 0.6573], ["O", 0.6623, 0.7359, 0.8938], ["O", 0.0566, 0.0245, 0.4874], ["Y", 0.2905, 0.2071, 0.5626], ["Mg", 0.2671, 0.8007, 0.9379], ["Mg", 0.2659, 0.6189, 0.6483], ["Y", 0.5204, 0.8484, 0.9177], ["Y", 0.4646, 0.5791, 0.7219], ["O", 0.9236, 0.2172, 0.5496], ["Mg", 0.2225, 0.4952, 0.7144], ["O", 0.1603, 0.4837, 0.6619], ["O", 0.3158, 0.7407, 0.8073], ["Mg", 0.1349, 0.4897, 0.6026], ["O", 0.9593, 0.5817, 0.9005], ["Y", 0.0857, 0.2829, 0.8501], ["Y", 0.0079, 0.0389, 0.9311], ["O", 0.5279, 0.4892, 0.8737], ["Y", 0.7976, 0.7228, 0.6814], ["O", 0.6627, 0.1229, 0.5756], ["O", 0.0589, 0.6232, 0.5773], ["O", 0.923, 0.3412, 0.8835], ["O", 0.8686, 0.1483, 0.6354], ["O", 0.9859, 0.6968, 0.6734], ["O", 0.8118, 0.8812, 0.6466], ["Mg", 0.975, 0.5025, 0.673], ["Y", 0.4443, 0.8626, 0.5376], ["Mg", 0.8272, 0.0951, 0.5797], ["O", 0.1954, 0.2549, 0.5007], ["O", 0.2507, 0.8291, 0.5072], ["O", 0.4982, 0.2178, 0.732], ["O", 0.6235, 0.8329, 0.5548], ["O", 0.3872, 0.8652, 0.9746], ["O", 0.1774, 0.9471, 0.9421], ["O", 0.0961, 0.1816, 0.967], ["Mg", 0.335, 0.7837, 0.7529], ["O", 0.4128, 0.539, 0.786], ["Y", 0.6112, 0.3413, 0.8344], ["Mg", 0.2103, 0.2909, 0.9441], ["O", 0.0203, 0.8472, 0.766], ["O", 0.6416, 0.1018, 0.6685], ["O", 0.8617, 0.9027, 0.4575], ["Y", 0.348, 0.2964, 0.7686], ["Mg", 0.7807, 0.9086, 0.9158], ["O", 0.1965, 0.9771, 0.8338], ["Y", 0.6978, 0.5286, 0.6244], ["O", 0.425, 0.6235, 0.6592], ["O", 0.3907, 0.0577, 0.7913], ["O", 0.601, 0.9934, 0.751], ["O", 0.6663, 0.1728, 0.8044], ["Y", 0.2604, 0.2757, 0.6711], ["Mg", 0.6491, 0.1578, 0.7452], ["O", 0.2738, 0.1666, 0.7234], ["O", 0.6069, 0.4751, 0.7252], ["Mg", 0.0614, 0.1582, 0.5203], ["O", 0.7421, 0.732, 0.4935], ["O", 0.6953, 0.9624, 0.8667], ["O", 0.2671, 0.9197, 0.7322], ["O", 0.4733, 0.0355, 0.8797], ["Mg", 0.8069, 0.2849, 0.9246], ["Mg", 0.131, 0.4069, 0.517], ["O", 0.4412, 0.8922, 0.4687], ["O", 0.9533, 0.2696, 0.794], ["O", 0.2147, 0.6526, 0.9528], ["Y", 0.4016, 0.4886, 0.522], ["O", 0.3004, 0.5421, 0.8594], ["Y", 0.9728, 0.8058, 0.61], ["Mg", 0.4301, 0.7937, 0.6653], ["Mg", 0.7186, 0.8002, 0.8436], ["Y", 0.5177, 0.0885, 0.6205], ["Y", 0.838, 0.169, 0.8353], ["O", 0.9327, 0.8919, 0.8951], ["O", 0.6164, 0.353, 0.6434], ["Y", 0.4324, 0.038, 0.722], ["O", 0.1512, 0.3452, 0.5736], ["O", 0.5799, 0.8029, 0.8111], ["O", 0.1167, 0.1867, 0.6491], ["Mg", 0.6175, 0.8279, 0.7535], ["O", 0.1611, 0.0805, 0.5616], ["O", 0.3445, 0.3586, 0.9734], ["O", 0.3714, 0.8069, 0.5942], ["Mg", 0.1397, 0.9412, 0.5291], ["Mg", 0.7139, 0.8098, 0.6041], ["Y", 0.0123, 0.9311, 0.8367], ["O", 0.2361, 0.6514, 0.7332], ["O", 0.638, 0.7037, 0.643], ["Mg", 0.4936, 0.3678, 0.6028], ["Y", 0.1523, 0.5804, 0.8962], ["O", 0.5626, 0.5229, 0.4838], ["Y", 0.3259, 0.1257, 0.8521], ["O", 0.7521, 0.4605, 0.9391], ["Mg", 0.837, 0.3553, 0.5244], ["O", 0.4444, 0.6706, 0.5344], ["O", 0.9325, 0.5522, 0.7732], ["Y", 0.2229, 0.5733, 0.7992], ["O", 0.3886, 0.2361, 0.6248], ["Mg", 0.7863, 0.0247, 0.6706], ["O", 0.5381, 0.6924, 0.9609], ["Mg", 0.8834, 0.9415, 0.7527], ["Y", 0.4562, 0.6518, 0.8364], ["Y", 0.6182, 0.1101, 0.9135], ["Y", 0.2396, 0.9234, 0.6219], ["O", 0.1953, 0.4179, 0.7627], ["O", 0.8994, 0.3411, 0.9757], ["O", 0.2521, 0.272, 0.8879], ["O", 0.3692, 0.4069, 0.7058], ["Y", 0.6426, 0.618, 0.5301], ["O", 0.859, 0.9339, 0.5652], ["Y", 0.2029, 0.0475, 0.7716], ["Mg", 0.911, 0.2242, 0.7349], ["O", 0.0811, 0.4698, 0.8338], ["Mg", 0.031, 0.4082, 0.7688], ["O", 0.9083, 0.0628, 0.7132], ["O", 0.3693, 0.782, 0.889], ["O", 0.7453, 0.4391, 0.8092], ["Mg", 0.538, 0.346, 0.698], ["O", 0.1282, 0.8453, 0.5764], ["O", 0.7535, 0.2664, 0.7197], ["O", 0.4319, 0.0638, 0.5572], ["Mg", 0.0103, 0.0719, 0.6661], ["O", 0.8788, 0.0138, 0.8039], ["O", 0.8193, 0.1048, 0.9388], ["O", 0.7846, 0.7968, 0.7433], ["O", 0.1278, 0.4355, 0.9407], ["O", 0.8244, 0.682, 0.6004], ["Mg", 0.9105, 0.559, 0.5771], ["O", 0.7156, 0.2727, 0.4983], ["O", 0.5609, 0.2114, 0.9614], ["O", 0.9747, 0.4179, 0.4906], ["Mg", 0.9088, 0.7165, 0.777], ["Mg", 0.4444, 0.6437, 0.5988], ["O", 0.5461, 0.5177, 0.5827], ["O", 0.3905, 0.3867, 0.4618], ["Y", 0.5686, 0.0073, 0.8178], ["Y", 0.2167, 0.6868, 0.551], ["O", 0.9651, 0.3759, 0.7158], ["O", 0.0075, 0.1086, 0.8693], ["Mg", 0.9608, 0.442, 0.9309], ["O", 0.2097, 0.2076, 0.8064], ["Y", 0.6209, 0.5751, 0.9213], ["Y", 0.7841, 0.4475, 0.7403], ["O", 0.113, 0.7476, 0.8644], ["Y", 0.8957, 0.5102, 0.8393], ["Mg", 0.2535, 0.8278, 0.8498], ["O", 0.072, 0.9249, 0.6552], ["Y", 0.003, 0.27, 0.6068], ["O", 0.4483, 0.3134, 0.5479]]}, "definitions": "The barrier for holes is the channel's valence edge less the insulator's, and that for electrons is the insulator's conduction edge less the channel's. By our own rule, the glass's valence edge passes over one filled level for every 20 anions, which in oxides usually puts it 0.2 to 0.7 eV under the highest, and with nitrogen can put it further. Its conduction edge passes over up to as many empty levels that are spread over fewer than ten atoms.", "run_times": ["r²SCAN and HSE06 on the channel's crystal in our DFT code (8 atoms): 279 s on 16 vCPUs (AMD EPYC).", "melt, quench and vibrations of the glass with PET-MAD, 6 runs (108 atoms): 1,428 to 1,977 s each on 4 vCPUs (AMD EPYC).", "r²SCAN relaxation of the glass in our DFT code, 6 runs (108 atoms): 84 to 479 s each on 16 vCPUs (AMD EPYC, Intel Xeon).", "levels of the glass in our DFT code, once with HSE06 and twice with dielectric-dependent PBE0, 6 runs (108 atoms): 195 to 563 s each on 16 vCPUs (AMD EPYC, Intel Xeon).", "melt and quench of the insulator on the channel with PET-MAD, 10 runs (253 atoms): 1,013 to 1,316 s each on 16 vCPUs (AMD EPYC).", "r²SCAN relaxation of the stack in our DFT code, 10 runs (253 atoms): 282 to 669 s each on 16 vCPUs (AMD EPYC, Intel Xeon)."]}